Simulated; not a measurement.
{"formula": "NaAcSe2", "space_group": "R-3m", "property": "electric field gradients and quadrupole couplings", "method": {"name": "r²SCAN+rVV10", "program": "dft", "known_error": "In our tests on 74 crystals, 83 quadrupole couplings of various elements lay typically 10% from the measured ones, and within 25% four times in five, though small ones can be far off."}, "notes": ["The gradients are for atoms at rest. Vzz is the tensor's principal value of largest size. A coupling is the size of eQVzz/h, for the isotope's tabulated quadrupole moment Q (Stone, IAEA, INDC(NDS)-0833, 2021).", "We haven't compared a gradient at Ac with measurement, so the known error doesn't cover it.", "The values leave out spin–orbit coupling.", "The remaining notes are on the crystal's structure and ground state.", "The gap in r²SCAN+rVV10 is typically 20 to 30% too narrow, by our tests."], "structure": {"cell": {"a": 4.486, "c": 20.654}, "sites": [["Na", "3a", 0, 0, 0], ["Ac", "3b", 0, 0, 0.5], ["Se", "6c", 0, 0, 0.2497]], "relaxed_in": "r²SCAN+rVV10", "starting_structure": "a calculated one from the Alexandria database"}, "values": {"sites": {"Na": {"Vzz_1e21_V_per_m2": 0.127, "asymmetry": 0.0, "Vzz_axis": "along c", "isotope": "23Na", "quadrupole_coupling_size_MHz": 0.32, "highest_NQR_line_MHz": 0.16}, "Ac": {"Vzz_1e21_V_per_m2": 7.69, "asymmetry": 0.0}, "Se": {"Vzz_1e21_V_per_m2": -0.46, "asymmetry": 0.0}}}, "ground_state": {"method": "r²SCAN+rVV10", "program": "dft", "energy_above_hull_meV_per_atom": 0, "magnetic_order": "none"}, "run_times": {"this_property": ["r²SCAN+rVV10 single point with electric field gradients (4 atoms, 338 k-points): 19 s on 4 vCPUs (Intel Xeon)."]}}